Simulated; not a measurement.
{"formula": "TaCrZn", "space_group": "R-3m", "property": "orbital make-up of the electronic states", "method": {"name": "r²SCAN, with Löwdin's projections of the states", "program": "our DFT code", "known_error": "In our tests on 61 crystals, our DFT code and VASP agreed within 0.05 eV on a centre and 1 point on a share nine times in ten, but another choice of orbitals often changes a share by 10 to 60% of itself, and typically moves a centre by 0.1 eV, or by 0.3 for an early metal's d and 0.7 for a metal's p."}, "notes": ["Our DFT code projects the states on free atoms' orbitals, made orthogonal by Löwdin's method, and our own script averages over energy, so counts and shares are approximate.", "A shell's centre is the mean energy of the middle 80% of its filled states, over all its element's atoms, and its marks are the means around their 10% and 90% points. Its count includes its share of the bonds, so a formally empty shell has one too.", "In our tests against measurement (in arXiv:1505.05245 and arXiv:2007.11150), r²SCAN put the d states of Zn and Cd 1.6 to 3.2 eV too high.", "Energies are from the Fermi level, and states are counted down to −17 eV. A shell may have gaps between its marks, so its centre is a mean and needn't be a level. Weight in a distant band can pull a mark far out, and the centre too.", "Densities of states are of both spins, and are converged to about 5%, except beside narrow peaks and in dips. Those at the Fermi level are averaged over about 0.1 eV, so beside a steep edge they take in its tail.", "The rest of the states lies in shells that aren't named, such as most elements' outer s, or in no orbital, as between the atoms. Most metals' empty p shells aren't projected on, so their neighbours' counts and shares take in part of that weight.", "These states are calculated without spin–orbit coupling, which would split Ta 5d.", "The remaining notes are on the crystal's structure and ground state.", "r²SCAN puts the magnetic metals Cr, Fe and Co too low in energy beside many of their compounds, so one that has been made can seem unstable, most of all where that element is among its competing phases.", "r²SCAN can give a metal moments that are too large, or that the real one lacks, and can choose the wrong order.", "r²SCAN's large moments on Cr made several metals' volumes over 5% too large in our tests."], "values": {"filled_shells": {"Ta 5d": {"electrons_per_atom": 4.2, "centre_eV": -1.98, "lower_mark_eV": -4.8, "upper_mark_eV": -0.5}, "Cr 3d": {"electrons_per_atom": 5.2, "centre_eV": -2.11, "lower_mark_eV": -3.9, "upper_mark_eV": -0.7}, "Zn 3d": {"electrons_per_atom": 9.9, "centre_eV": -7.43, "lower_mark_eV": -8.0, "upper_mark_eV": -6.9}}, "states_at_the_fermi_level_per_eV_per_atom": 0.58, "mean_states_per_eV_per_atom_in_ranges_from_the_fermi_level": {"−1.5 to 0 eV": 0.87, "−0.3 to 0 eV": 0.7, "0 to 0.3 eV": 0.44, "0 to 1.5 eV": 0.75}, "shares_at_the_fermi_level_percent": {"Cr 3d": 43, "Ta 5d": 39, "Zn 3d": 1, "the rest": 17}, "states_at_the_fermi_level_per_eV_per_atom_of_its_element": {"Ta 5d": 0.68, "Cr 3d": 0.75, "Zn 3d": 0.016}}, "structure": {"cell": {"a": 4.96, "c": 36.427}, "sites": [["Ta", "6c", 0, 0, 0.233], ["Ta", "6c", 0, 0, 0.3209], ["Ta", "6c", 0, 0, 0.4603], ["Cr", "3a", 0, 0, 0], ["Cr", "6c", 0, 0, 0.116], ["Cr", "9d", 0.5, 0, 0.5], ["Zn", "18h", 0.1639, 0.8361, 0.6093]], "relaxed_in": "r²SCAN", "starting_structure": "a calculated one from the Alexandria database"}, "ground_state": {"method": "r²SCAN", "program": "our DFT code", "energy_above_hull_meV_per_atom": 96, "magnetic_order": "ferrimagnetic"}, "notes_on_the_results": {"notes": ["Within 1.5 eV of the Fermi level the density of states, per eV and atom and averaged over about 0.1 eV, is highest (1.26) at the lower end of that range. Within 1.5 eV of the Fermi level it is lowest (0.42) at +0.15 eV."]}, "run_times": {"this_property": ["Our DFT code, r²SCAN single point with density of states (18 atoms, 8×8×8 k-mesh, 16×16×16 k-mesh for the density of states, spin-polarised): 1.9 min on 16 vCPUs (AMD EPYC)."]}}